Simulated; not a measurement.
{"formula": "La3Mg4Ge4", "space_group": "Immm", "property": "magnetic ordering temperature, exchange couplings and magnons", "method": {"name": "r²SCAN linear response, with a classical Monte Carlo", "program": "The DFT code and UppASD 6.0.2"}, "notes": ["The spins are turned slightly, with all the electrons free to relax, and the energy is mapped on E = −Σ J e·e over pairs of unit vectors, so a positive J favours parallel spins.", "The Curie–Weiss temperature is much rougher than an ordering temperature, and can have the wrong sign where couplings compete.", "A coupling's neighbours are the number of such pairs that an atom of its first site has, on average.", "An element's sites are numbered as they come in the structure."], "caution": "Some of these results are doubtful; see the notes after them.", "structure": {"cell": {"a": 4.301, "b": 8.298, "c": 14.761}, "sites": [["La", "2a", 0, 0, 0], ["La", "4j", 0.5, 0, 0.3955], ["Mg", "8l", 0, 0.3125, 0.324], ["Ge", "4h", 0, 0.2254, 0.5], ["Ge", "4i", 0, 0, 0.2318]], "relaxed_in": "r²SCAN", "starting_structure": "a calculated one from the Alexandria database"}, "values": {"curie_temperature_K": 27, "mean_field_temperature_K": 29, "curie_weiss_temperature_K": 29, "model_keeps_the_order": true, "magnon_bandwidth_meV": 65, "mean_spins_with_what_they_induce_μB": {"La1": 0.12, "La2": 0.29}, "chief_couplings": [{"pair": "La2–La2", "distance_Å": 3.09, "neighbours": 1, "J_meV": 0.54}, {"pair": "La2–La2", "distance_Å": 4.3, "neighbours": 2, "J_meV": 0.5}, {"pair": "La2–La2", "distance_Å": 5.29, "neighbours": 2, "J_meV": 0.14}, {"pair": "La2–La2", "distance_Å": 6.35, "neighbours": 4, "J_meV": 0.24}, {"pair": "La2–La2", "distance_Å": 8.3, "neighbours": 2, "J_meV": 0.26}, {"pair": "La2–La2", "distance_Å": 8.6, "neighbours": 2, "J_meV": 0.15}, {"pair": "La2–La2", "distance_Å": 8.79, "neighbours": 4, "J_meV": 0.13}, {"pair": "La1–La2", "distance_Å": 4.43, "neighbours": 4, "J_meV": 0.03}]}, "ground_state": {"method": "r²SCAN", "program": "dft", "energy_above_hull_meV_per_atom": 34, "magnetic_order": "ferromagnetic", "kind_of_order_is_decided_in_this_method": false}, "notes_on_the_results": {"notes": ["No d or f shell in it has a moment of over 0.25 μB, so the model takes the atoms with the largest moments for its spins. Such moments needn't act as rigid spins, so its temperatures may be far off.", "In this calculation it is a metal.", "All of one atom's couplings add up to: La1 +2.39, La2 +8.16 meV. The model fades them out between 12 and 24 Å, and each sum is of the faded ones, though the chief couplings are given whole. Couplings that aren't listed change these sums markedly.", "In the model this order is stable against every small turn, so no spiral, canting or other order lies lower.", "Moments this small change their size as they turn, which the model leaves out, so the temperatures may be wrong by a factor of two or more.", "The magnons are from linear spin-wave theory without anisotropy, and the stiffness D of ħω = Dq² is 822 meV Å², the geometric mean of three principal values that run from 490 to 1400. That is an exchange stiffness A of 0.89 pJ/m. But the long waves depend too much on distant couplings for that to be given as a value. The higher magnons would be broadened by the electrons' spin flips. The model holds these small moments at a fixed size, so its magnons may be far off.", "The response is on a k-mesh of 384 points, with a smearing of 0.1 eV.", "A metal's distant couplings converge slowly. In our test on 142 metals of up to 16 atoms, by the force theorem, a k-mesh 1.5 times as fine, with the couplings faded out by 36 Å, changed the mean-field temperature by a median 1%. It changed those stiffnesses and magnon speeds that we would give as values by a median 3%, and one in ten by over 14%, and it reversed the order's stability against small turns in 9 of the metals.", "The remaining notes are on the crystal's structure and ground state.", "The magnetic order is undecided, since a rougher run with opposed spins, which are slight within the atomic spheres, ended near or below parallel spins and wasn't followed up. DFT often gives a metal weak moments that the real one lacks, so this one's may not be real."]}, "run_times": {"this_property": ["r²SCAN single point (11 atoms, 60 k-points, spin-polarised, light settings): 13 s on 4 vCPUs (AMD EPYC).", "r²SCAN single point with exchange couplings (11 atoms, 384 k-points, spin-polarised): 12 min on 16 vCPUs (Intel Xeon).", "UppASD, classical Heisenberg Monte Carlo temperature scan with the model's ground state and spin waves (3 spins and 967 couplings per cell, supercells of some thousands of spins): 5.1 min on 2 vCPUs (Intel Xeon).", "Together these used 3.5 vCPU-hours."]}}